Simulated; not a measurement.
{"formula": "BaMg8Ag4", "space_group": "I4/mmm", "property": "orbital make-up of the electronic states", "method": {"name": "r²SCAN, with Löwdin's projections of the states", "program": "our DFT code", "known_error": "In our tests on 61 crystals, our DFT code and VASP agreed within 0.05 eV on a centre and 1 point on a share nine times in ten, but another choice of orbitals often changes a share by 10 to 60% of itself, and typically moves a centre by 0.1 eV, or by 0.3 for an early metal's d and 0.7 for a metal's p."}, "notes": ["Our DFT code projects the states on free atoms' orbitals, made orthogonal by Löwdin's method, and our own script averages over energy, so counts and shares are approximate.", "A shell's centre is the mean energy of the middle 80% of its filled states, over all its element's atoms, and its marks are the means around their 10% and 90% points. Its count includes its share of the bonds, so a formally empty shell has one too.", "Energies are from the Fermi level, and states are counted down to −12 eV, or −17 for Ba 5p. A shell may have gaps between its marks, so its centre is a mean and needn't be a level. Weight in a distant band can pull a mark far out, and the centre too.", "Densities of states are of both spins, and are converged to about 5%, except beside narrow peaks and in dips. Those at the Fermi level are averaged over about 0.1 eV, so beside a steep edge they take in its tail.", "The empty d shell of Ba is projected on for the shares, and not for the counts.", "The d shell of Ba is wide enough to take in part of the neighbours' states, so its weight at the Fermi level can be too high.", "These states are calculated without spin–orbit coupling, which would split Ba 5p."], "caution": "Some of these results are doubtful; see the notes after them.", "structure": {"cell": {"a": 10.062, "c": 5.678}, "sites": [["Ba", "2a", 0, 0, 0], ["Mg", "8i", 0.3497, 0, 0], ["Mg", "8j", 0.2768, 0.5, 0], ["Ag", "8f", 0.25, 0.25, 0.25]], "relaxed_in": "r²SCAN", "starting_structure": "a calculated one from the Alexandria database"}, "values": {"filled_shells": {"Ba 5p": {"electrons_per_atom": 6.0, "centre_eV": -13.66, "lower_mark_eV": -13.7, "upper_mark_eV": -13.6}, "Ag 4d": {"electrons_per_atom": 9.9, "centre_eV": -5.12, "lower_mark_eV": -5.8, "upper_mark_eV": -4.4}}, "states_at_the_fermi_level_per_eV_per_atom": 0.54, "mean_states_per_eV_per_atom_in_ranges_from_the_fermi_level": {"−1.5 to 0 eV": 0.4, "−0.3 to 0 eV": 0.48, "0 to 0.3 eV": 0.55, "0 to 1.5 eV": 0.37}, "shares_at_the_fermi_level_percent": {"Ba 5d": 25, "Ag 4d": 2, "the rest": 72}, "states_at_the_fermi_level_per_eV_per_atom_of_its_element": {"Ba 5d": 1.76, "Ag 4d": 0.044}}, "ground_state": {"method": "r²SCAN", "program": "our DFT code", "energy_above_hull_meV_per_atom": 37, "magnetic_order": "none"}, "notes_on_the_results": {"notes": ["Within 1.5 eV of the Fermi level the density of states, per eV and atom and averaged over about 0.1 eV, is highest (0.56) at +0.05 eV. It stays above half of that from −2.12 to +0.72 eV, which reaches beyond those 1.5 eV. Within 1.5 eV of the Fermi level it is lowest (0.26) at the upper end of that range.", "The rest of the states lies in shells that aren't named, such as most elements' outer s, or in no orbital, as between the atoms. At the Fermi level it is so large that the named shells are a poor description. Most metals' empty p shells aren't projected on, so their neighbours' counts and shares take in part of that weight."]}, "run_times": {"this_property": ["Our DFT code, r²SCAN single point with density of states, 2 runs (13 atoms, 7×7×7 k-mesh, 13×13×13 k-mesh for the density of states): 31 to 33 s each on 16 vCPUs (AMD EPYC).", "Of these, the runs added for the analysis of the shells (methods run: r²SCAN) used 8.3 vCPU-minutes.", "Of these, the runs added for the analysis of the Fermi level (methods run: r²SCAN) used 8.8 vCPU-minutes.", "A calculation may also rest on runs that weren't added for it."]}}